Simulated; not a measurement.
{"material": "amorphous Sn₅₀In₂₅Zn₂₅ oxide", "nominal_atomic_percent": {"In": 9.52, "O": 61.9, "Sn": 19.05, "Zn": 9.52}, "how_its_cells_were_made": "The learned potential PET-MAD-S 1.6 cooled 6 melts of about 100 atoms (starting temperature 3600 to 4000 K) at 80 to 88 K/ps, with its pressure corrected to DFT's, to 45% of their starting temperature, and then to 300 K in a few ps. VASP, in r²SCAN+rVV10 without spin, then relaxed each glass's atoms and volume at 0 K. Springs kept the hot anions from pairing. So fast a quench leaves more disorder than a real glass has, and the composition may really crystallise or unmix.", "cell": "Number 2 of 6. One cell's values scatter about the glass's.", "atoms_in_the_cell": {"In": 10, "O": 62, "Sn": 19, "Zn": 9}, "structure": {"method": "A learned potential's quench, last relaxed in r²SCAN+rVV10 by our DFT code.", "cubic_cell_side_angstrom": 10.91, "positions_angstrom": {"In": [[9.32, 5.66, 5.0], [8.6, 2.11, 3.26], [10.4, 7.42, 0.34], [4.67, 5.06, 8.16], [4.36, 5.53, 2.69], [1.52, 0.49, 7.25], [0.88, 1.76, 1.36], [3.13, 8.02, 7.71], [0.4, 5.78, 7.77], [1.28, 10.09, 10.42]], "O": [[5.33, 8.92, 7.8], [2.03, 1.17, 10.62], [1.18, 7.51, 6.91], [5.86, 5.51, 1.18], [10.78, 4.23, 6.36], [6.06, 6.44, 7.04], [8.33, 4.94, 0.39], [10.31, 10.7, 0.45], [0.48, 2.02, 8.33], [7.63, 10.45, 10.81], [1.96, 8.91, 4.05], [3.3, 6.14, 0.87], [2.76, 4.92, 7.06], [7.93, 10.63, 3.16], [4.6, 10.9, 0.04], [7.85, 7.47, 4.76], [10.58, 1.36, 3.16], [3.41, 3.65, 9.67], [1.74, 3.66, 4.18], [5.47, 2.55, 0.31], [3.54, 6.54, 9.2], [9.26, 4.59, 8.63], [10.76, 7.36, 9.22], [10.26, 9.39, 5.78], [7.9, 1.91, 1.16], [1.06, 0.59, 5.17], [3.76, 7.49, 5.75], [10.28, 2.56, 0.16], [1.9, 0.12, 2.23], [5.11, 3.69, 6.47], [9.42, 6.74, 6.92], [4.65, 0.56, 5.52], [6.46, 5.09, 9.29], [2.97, 9.95, 6.82], [5.4, 9.11, 4.3], [4.45, 3.67, 3.83], [7.34, 3.86, 2.98], [8.49, 7.75, 1.0], [5.86, 8.13, 10.58], [6.4, 0.3, 8.43], [7.89, 7.38, 9.18], [8.56, 1.73, 8.69], [2.1, 2.41, 6.37], [9.56, 1.82, 5.98], [2.96, 9.12, 9.56], [3.91, 8.57, 1.72], [7.86, 4.57, 6.03], [5.73, 5.85, 4.22], [2.47, 6.17, 3.35], [10.07, 9.18, 3.02], [0.05, 6.42, 4.08], [7.05, 1.98, 4.71], [5.24, 0.59, 2.62], [8.66, 9.68, 8.21], [3.57, 1.26, 8.32], [0.88, 4.61, 9.42], [7.41, 10.29, 5.75], [0.51, 10.07, 8.46], [1.89, 3.65, 1.53], [1.2, 8.42, 0.8], [10.06, 3.86, 3.7], [0.31, 5.58, 0.99]], "Sn": [[3.3, 3.7, 5.51], [0.32, 2.51, 5.0], [3.92, 1.69, 10.23], [6.87, 3.73, 1.04], [4.75, 10.85, 7.4], [7.14, 6.56, 10.88], [9.77, 2.93, 7.63], [10.29, 8.61, 7.65], [6.9, 9.29, 9.14], [9.04, 1.07, 10.51], [6.17, 0.16, 4.29], [3.88, 7.88, 10.78], [6.32, 3.9, 4.8], [5.8, 7.47, 5.37], [2.2, 4.84, 10.84], [7.79, 5.8, 7.84], [8.71, 9.25, 4.58], [0.64, 10.36, 3.64], [0.81, 4.95, 2.9]], "Zn": [[3.57, 9.5, 4.96], [6.24, 0.61, 0.95], [2.02, 3.24, 8.22], [3.78, 10.52, 1.86], [10.02, 4.37, 10.54], [2.21, 7.91, 2.36], [8.11, 0.42, 7.22], [1.72, 7.17, 5.04], [8.73, 9.67, 1.51]]}}, "density": {"method": "The volume that VASP's r²SCAN+rVV10 gave after the learned potential's quench.", "known_error": "It was 4% from the measured density (root mean square) in 45 oxide glasses and dense films.", "g_per_cm3": 6.37}, "thermal_conductivity": {"method": "Calculated by the harmonic theory of Allen and Feldman, in r²SCAN+rVV10 without spin, by our plane-wave PAW DFT code. That relaxed the cell's atoms again at its volume, to 0.003 eV/Å, and found its force constants by perturbation theory, at 500 eV and Γ. They were interpolated to 4×4×4 wavevectors, with the long-ranged forces of the Born charges. A mode's diffusivity sums its couplings to the others by the heat flux, and we gave that sum's delta function a Gaussian's standard deviation of 1 meV, which is four spacings of the lower half of the modes. The modes have Bose–Einstein statistics, and the structure is frozen at every temperature. Anharmonicity, the long free paths of sound waves, any electrons' heat and a film's interfaces are left out.", "known_error": "It usually reads low, and it failed its check on films. For about 55 bulk oxide glasses at room temperature, it gave a median 0.8 of the measured value, and 0.65 to 1.1 for eight in ten. About a quarter of those were measured as diffusivities, which we multiplied by our own heat capacities. For 19 oxide and nitride films the median was 0.8 too, but that range was 0.5 to 1.6, and it predicted the changes between one laboratory's films no better than assuming none. In–Zn and In–Ga–Zn oxides read 0.45 to 0.75, and no oxide of Hf or Zr could be checked. Other temperatures are nearly unchecked, and the cold values can be much lower still, as Si₃N₄'s was at 100 K.", "at_300_k_w_per_m_k": 0.775, "along_x_y_and_z_at_300_k_w_per_m_k": [0.808, 0.769, 0.748], "by_temperature_w_per_m_k": {"100 K": 0.434, "150 K": 0.569, "200 K": 0.664, "250 K": 0.729, "300 K": 0.775, "400 K": 0.831, "500 K": 0.861, "600 K": 0.879}}, "dielectric_response": {"method": "Perturbation theory in r²SCAN+rVV10 by our DFT code, on a shifted 2×2×2 mesh, with the ions' part from the harmonic modes at Γ. One soft mode can dominate that part in a cell.", "known_error": "These weren't themselves checked against measurements. In 356 oxide cells both constants were a median 2% above those of a method in VASP, whose static constant erred by about 25% against measured oxides. That one was 1.6 to 1.8 times too high for five of nine films with much La or Zr, and only 0.4 to 0.6 of the four highest measured constants, those of Nb₂O₅, SrTa₂O₆, LaLuO₃ and a bismuth borate.", "electronic_dielectric_constant": 4.28, "static_dielectric_constant": 14.2, "mean_born_charges_e": {"In": 3.31, "O": -2.06, "Sn": 3.94, "Zn": 2.21}}, "run_times": ["r²SCAN+rVV10 relaxation, perturbation theory with a field and Allen–Feldman sums in our DFT code (100 atoms): 646 s on 16 vCPUs (AMD EPYC)."]}